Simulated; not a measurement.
{"formula": "V6AlAs", "space_group": "Pm-3", "property": "magnetic ordering temperature, exchange couplings and magnons", "method": {"name": "r²SCAN linear response, with a classical Monte Carlo", "program": "The DFT code and UppASD 6.0.2"}, "notes": ["The spins are turned slightly, with all the electrons free to relax, and the energy is mapped on E = −Σ J e·e over pairs of unit vectors, so a positive J favours parallel spins.", "The model leaves out anisotropy, which can hold a collinear order against a small gain.", "The Curie–Weiss temperature is much rougher than an ordering temperature, and can have the wrong sign where couplings compete.", "A coupling's neighbours are the number of such pairs that an atom of its first site has, on average."], "caution": "Some of these results are doubtful; see the notes after them.", "values": {"curie_temperature_K": null, "mean_field_temperature_K": null, "curie_weiss_temperature_K": 18, "model_keeps_the_order": false, "magnon_bandwidth_meV": null, "mean_spins_with_what_they_induce_μB": {"V": 0.23}, "chief_couplings": [{"pair": "V–V", "distance_Å": 2.35, "neighbours": 1, "J_meV": -1.93}, {"pair": "V–V", "distance_Å": 2.4, "neighbours": 1, "J_meV": -1.19}, {"pair": "V–V", "distance_Å": 2.91, "neighbours": 8, "J_meV": -0.48}, {"pair": "V–V", "distance_Å": 4.45, "neighbours": 8, "J_meV": 0.16}, {"pair": "V–V", "distance_Å": 4.75, "neighbours": 2, "J_meV": 0.63}, {"pair": "V–V", "distance_Å": 4.75, "neighbours": 4, "J_meV": 0.03}, {"pair": "V–V", "distance_Å": 5.3, "neighbours": 2, "J_meV": 0.26}, {"pair": "V–V", "distance_Å": 5.3, "neighbours": 2, "J_meV": 0.06}, {"pair": "V–V", "distance_Å": 5.57, "neighbours": 8, "J_meV": 0.13}]}, "structure": {"cell": {"a": 4.746}, "sites": [["V", "6f", 0.2524, 0, 0.5], ["Al", "1a", 0, 0, 0], ["As", "1b", 0.5, 0.5, 0.5]], "relaxed_in": "r²SCAN", "starting_structure": "a calculated one, made by putting other elements into a structure from the Materials Project or the Crystallography Open Database and relaxing it with the learned potential PET-OMat"}, "ground_state": {"method": "r²SCAN", "program": "dft", "energy_above_hull_meV_per_atom": 50, "magnetic_order": "ferromagnetic", "kind_of_order_is_decided_in_this_method": false}, "notes_on_the_results": {"notes": ["No d or f shell in it has a moment of over 0.25 μB, so the model takes the atoms with the largest moments for its spins. Such moments needn't act as rigid spins, so its temperatures may be far off.", "In this calculation it is a metal.", "All of one atom's couplings add up to: V +4.76 meV. The model fades them out between 12 and 24 Å, and each sum is of the faded ones, though the chief couplings are given whole. Couplings that aren't listed change these sums markedly.", "Cooled in UppASD, the model ends in a spiral or canted state, 0.06 meV per spin below this order. That gain is 2.6% of the cooled state's energy. In that state the V–V pairs at 2.35 Å that are parallel in this order have a mean cosine of −1.00, and the V–V pairs at 2.91 Å that are parallel in this order have a mean cosine of 0.00.", "In a classical Monte Carlo (UppASD) the cooled state orders at 7.0 K, against 19 K in mean field. Since that state isn't the collinear order that was calculated, neither of its temperatures is given as a value. Couplings from small turns may not hold so far from the calculated order, so they suggest only that turning some spins would lower it. Moments this small change their size as they turn, which the model leaves out, so the temperatures may be wrong by a factor of two or more.", "The response is on a k-mesh of 864 points, with a smearing of 0.1 eV.", "A metal's distant couplings converge slowly. In our test on 142 metals of up to 16 atoms, by the force theorem, a k-mesh 1.5 times as fine, with the couplings faded out by 36 Å, changed the mean-field temperature by a median 1%. It changed those stiffnesses and magnon speeds that we would give as values by a median 3%, and one in ten by over 14%, and it reversed the order's stability against small turns in 9 of the metals.", "The remaining notes are on the crystal's structure and ground state.", "The magnetic order is undecided, since the lowest states are too close to rank with confidence. DFT often gives a metal weak moments that the real one lacks, so this one's may not be real."]}, "run_times": {"this_property": ["r²SCAN single point (8 atoms, 128 k-points, spin-polarised, light settings): 6 s on 4 vCPUs (AMD EPYC).", "r²SCAN single point with exchange couplings (8 atoms, 864 k-points, spin-polarised): 25 min on 8 vCPUs (Intel Xeon).", "UppASD, classical Heisenberg Monte Carlo temperature scan with the model's ground state (6 spins and 9,780 couplings per cell, supercells of some thousands of spins): 15 min on 4 vCPUs (AMD EPYC).", "Together these used 4.3 vCPU-hours."]}}